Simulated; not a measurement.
{"series": "On surfaces of AlF₃, In(CH₃)₃ hands one CH₃ to a metal atom, and leaves with one of the surface's halogen atoms", "what_changes": "the face or the site", "about": "These values are gathered from the members' own records, and the series may have further members that aren't given here. A pair of members is compared in the methods that have both. The methods disagree on it if two put it in opposite orders, each by more than any stated margin, and it's otherwise too close to tell if one is within that margin. Signs are counted likewise. A percentage is null where the mean size is within the margin. Agreement between methods doesn't show that they're right.", "quantities": [{"quantity": "the largest rise on the whole way from the reactants to the products, any desorption included, in eV", "methods_and_checks": ["A model of a step in thermal atomic layer etching. Materials and reagents are varied systematically, so this pair needn't be a known or workable etch. A star marks what is bound to the surface. Each gas is the one written molecule, though some would condense or form dimers, as those of Al and Ga do strongly. Plane-wave PAW DFT on slabs in the DFT code, with no zero-point terms. A learned potential proposed the structures, r²SCAN+rVV10 converged them, and any other method is a single point on those. This sort missed our check against the temperatures at which chlorosilanes begin to exchange Cl for F on fluoride powders, which tests only an order. Over 14 cases, the path's highest point over the free reagent in r²SCAN+rVV10 put 16 of 22 like pairs (73%) in the measured order, where the mark was 75% and chance gives 50%. No other reagent or sort of surface was tested. Si(CH₃)₄, which doesn't react, lay above SiCl₄ on 5 of the 5 fluorides that have both values, where the mark was 5 of 6. No single step's measured barrier was found. RPBE has no dispersion term, so can put a state that dispersion binds, as it does a large adsorbed molecule, far too high. The methods' agreement is therefore also counted without it. A search with twice the effort and another seed led DFT to a highest saddle or a product over 0.1 eV lower in 8 of 28 repeated cases (by up to 1.19 eV), and to another sort of outcome in 3. On bare oxides alone, it found a lower one in 4 of 7. "], "members": [{"member": "α-AlF₃(01-12) at its fivefold site", "note": "F* + In(CH₃)₃ → CH₃* + InF(CH₃)₂. In goes to a terminal F that isn't bonded to that Al atom. In r²SCAN+rVV10 this path's own products lie 2.9 eV above the saddle.", "r²SCAN+rVV10": 3.41, "HSE06-D3(BJ)": 3.27, "rev-vdW-DF2": 2.98, "RPBE": 2.06, "ωB97M-V": 3.3}, {"member": "α-AlF₃(01-12) at its sixfold site", "note": "F* + In(CH₃)₃ → CH₃* + InF(CH₃)₂. In goes to a terminal F of the same Al atom. The In–F bond is already made at the path's start, and its forming may have a barrier. The barrier counts from a state in which one of the gas's ligands is also bonded to another metal atom than the reacting one, and so includes its release from there. In r²SCAN+rVV10 this path's own products lie 1.0 eV above the saddle. In r²SCAN+rVV10 it is the leaving molecule's desorption (with any later settling of the surface), after the exchange, from the most strongly bound state that a separate search found, into which no path was calculated. Along the path alone it's 2.68 eV. Its own record lists a doubt.", "r²SCAN+rVV10": 3.28, "HSE06-D3(BJ)": 3.11, "rev-vdW-DF2": 2.85, "RPBE": 1.86, "ωB97M-V": 3.21}, {"member": "α-AlF₃(01-12) with one added AlF₃ unit", "note": "F* + In(CH₃)₃ → CH₃* + InF(CH₃)₂. In goes to a terminal F of the same Al atom. The barrier counts from a state in which one of the gas's ligands is also bonded to another metal atom than the reacting one, and so includes its release from there. In r²SCAN+rVV10 this path's own products lie 0.6 eV above the saddle. No path was converged up to one of its minima, so a higher saddle may lie there. Only a part of the step has a saddle, so this path may rise further. In r²SCAN+rVV10 it is the leaving molecule's desorption (with any later settling of the surface), after the exchange, from the most strongly bound state that a separate search found, into which no path was calculated. Along the path alone it's 2.36 eV. Its own record lists a doubt.", "r²SCAN+rVV10": 3.27, "HSE06-D3(BJ)": 3.11, "rev-vdW-DF2": 2.85, "RPBE": 1.9, "ωB97M-V": 3.19}], "agreement": {"margin": 0.03, "all methods but RPBE": {"on_each_member's_sign": {"agree": 3, "disagree": 0}, "on_each_pair's_order": {"agree": 2, "disagree": 0, "too_close_to_tell": 1}}, "all methods": {"on_each_member's_sign": {"agree": 3, "disagree": 0}, "on_each_pair's_order": {"agree": 2, "disagree": 0, "too_close_to_tell": 1}}, "HSE06-D3(BJ) against r²SCAN+rVV10": {"on_each_member's_sign": {"agree": 3, "disagree": 0}, "on_each_pair's_order": {"agree": 2, "disagree": 0, "too_close_to_tell": 1}, "mean_difference": -0.157, "mean_absolute_difference_as_percent_of_the_mean_size": 4.7, "mean_absolute_difference_in_changes_between_members_as_percent_of_their_mean_size": 21.4}, "rev-vdW-DF2 against r²SCAN+rVV10": {"on_each_member's_sign": {"agree": 3, "disagree": 0}, "on_each_pair's_order": {"agree": 2, "disagree": 0, "too_close_to_tell": 1}, "mean_difference": -0.427, "mean_absolute_difference_as_percent_of_the_mean_size": 12.9, "mean_absolute_difference_in_changes_between_members_as_percent_of_their_mean_size": 7.1}, "ωB97M-V against r²SCAN+rVV10": {"on_each_member's_sign": {"agree": 3, "disagree": 0}, "on_each_pair's_order": {"agree": 2, "disagree": 0, "too_close_to_tell": 1}, "mean_difference": -0.0867, "mean_absolute_difference_as_percent_of_the_mean_size": 2.6, "mean_absolute_difference_in_changes_between_members_as_percent_of_their_mean_size": 28.6}, "RPBE against r²SCAN+rVV10": {"on_each_member's_sign": {"agree": 3, "disagree": 0}, "on_each_pair's_order": {"agree": 2, "disagree": 0, "too_close_to_tell": 1}, "mean_difference": -1.38, "mean_absolute_difference_as_percent_of_the_mean_size": 41.6, "mean_absolute_difference_in_changes_between_members_as_percent_of_their_mean_size": 50.0}}}, {"quantity": "the adsorption energy, in eV", "methods_and_checks": ["A model of a step in thermal atomic layer etching. Materials and reagents are varied systematically, so this pair needn't be a known or workable etch. A star marks what is bound to the surface. Each gas is the one written molecule, though some would condense or form dimers, as those of Al and Ga do strongly. Plane-wave PAW DFT on slabs in the DFT code, with no zero-point terms. A learned potential proposed the structures, r²SCAN+rVV10 converged them, and any other method is a single point on those. This sort missed our check against the temperatures at which chlorosilanes begin to exchange Cl for F on fluoride powders, which tests only an order. Over 14 cases, the path's highest point over the free reagent in r²SCAN+rVV10 put 16 of 22 like pairs (73%) in the measured order, where the mark was 75% and chance gives 50%. No other reagent or sort of surface was tested. Si(CH₃)₄, which doesn't react, lay above SiCl₄ on 5 of the 5 fluorides that have both values, where the mark was 5 of 6. No single step's measured barrier was found. RPBE has no dispersion term, so can put a state that dispersion binds, as it does a large adsorbed molecule, far too high. The methods' agreement is therefore also counted without it. A search with twice the effort and another seed led DFT to a highest saddle or a product over 0.1 eV lower in 8 of 28 repeated cases (by up to 1.19 eV), and to another sort of outcome in 3. On bare oxides alone, it found a lower one in 4 of 7. "], "members": [{"member": "α-AlF₃(01-12) at its fivefold site", "note": "F* + In(CH₃)₃ → CH₃* + InF(CH₃)₂. The gas is bound as an adduct, by its In to the surface's F.", "r²SCAN+rVV10": -1.9, "HSE06-D3(BJ)": -1.73, "rev-vdW-DF2": -1.59, "RPBE": -0.56, "ωB97M-V": -1.77}, {"member": "α-AlF₃(01-12) at its sixfold site", "note": "F* + In(CH₃)₃ → CH₃* + InF(CH₃)₂. The gas is bound as an adduct, by its In to the surface's F. A ligand has all but passed to the surface. Its own record lists a doubt.", "r²SCAN+rVV10": -1.88, "HSE06-D3(BJ)": -1.73, "rev-vdW-DF2": -1.58, "RPBE": -0.58, "ωB97M-V": -1.75}, {"member": "α-AlF₃(01-12) with one added AlF₃ unit", "note": "F* + In(CH₃)₃ → CH₃* + InF(CH₃)₂. The gas is bound as an adduct, by its In to the surface's F. Its own record lists a doubt.", "r²SCAN+rVV10": -1.88, "HSE06-D3(BJ)": -1.71, "rev-vdW-DF2": -1.55, "RPBE": -0.49, "ωB97M-V": -1.74}], "agreement": {"margin": 0.03, "all methods but RPBE": {"on_each_member's_sign": {"agree": 3, "disagree": 0}, "on_each_pair's_order": {"agree": 0, "disagree": 0, "too_close_to_tell": 3}}, "all methods": {"on_each_member's_sign": {"agree": 3, "disagree": 0}, "on_each_pair's_order": {"agree": 0, "disagree": 0, "too_close_to_tell": 3}}, "HSE06-D3(BJ) against r²SCAN+rVV10": {"on_each_member's_sign": {"agree": 3, "disagree": 0}, "on_each_pair's_order": {"agree": 0, "disagree": 0, "too_close_to_tell": 3}, "mean_difference": 0.163, "mean_absolute_difference_as_percent_of_the_mean_size": 8.7, "mean_absolute_difference_in_changes_between_members_as_percent_of_their_mean_size": null}, "rev-vdW-DF2 against r²SCAN+rVV10": {"on_each_member's_sign": {"agree": 3, "disagree": 0}, "on_each_pair's_order": {"agree": 0, "disagree": 0, "too_close_to_tell": 3}, "mean_difference": 0.313, "mean_absolute_difference_as_percent_of_the_mean_size": 16.6, "mean_absolute_difference_in_changes_between_members_as_percent_of_their_mean_size": null}, "ωB97M-V against r²SCAN+rVV10": {"on_each_member's_sign": {"agree": 3, "disagree": 0}, "on_each_pair's_order": {"agree": 0, "disagree": 0, "too_close_to_tell": 3}, "mean_difference": 0.133, "mean_absolute_difference_as_percent_of_the_mean_size": 7.1, "mean_absolute_difference_in_changes_between_members_as_percent_of_their_mean_size": null}, "RPBE against r²SCAN+rVV10": {"on_each_member's_sign": {"agree": 3, "disagree": 0}, "on_each_pair's_order": {"agree": 0, "disagree": 0, "too_close_to_tell": 3}, "mean_difference": 1.34, "mean_absolute_difference_as_percent_of_the_mean_size": 71.2, "mean_absolute_difference_in_changes_between_members_as_percent_of_their_mean_size": null}}}, {"quantity": "the reaction energy, in eV", "methods_and_checks": ["A model of a step in thermal atomic layer etching. Materials and reagents are varied systematically, so this pair needn't be a known or workable etch. A star marks what is bound to the surface. Each gas is the one written molecule, though some would condense or form dimers, as those of Al and Ga do strongly. Plane-wave PAW DFT on slabs in the DFT code, with no zero-point terms. A learned potential proposed the structures, r²SCAN+rVV10 converged them, and any other method is a single point on those. This sort missed our check against the temperatures at which chlorosilanes begin to exchange Cl for F on fluoride powders, which tests only an order. Over 14 cases, the path's highest point over the free reagent in r²SCAN+rVV10 put 16 of 22 like pairs (73%) in the measured order, where the mark was 75% and chance gives 50%. No other reagent or sort of surface was tested. Si(CH₃)₄, which doesn't react, lay above SiCl₄ on 5 of the 5 fluorides that have both values, where the mark was 5 of 6. No single step's measured barrier was found. RPBE has no dispersion term, so can put a state that dispersion binds, as it does a large adsorbed molecule, far too high. The methods' agreement is therefore also counted without it. A search with twice the effort and another seed led DFT to a highest saddle or a product over 0.1 eV lower in 8 of 28 repeated cases (by up to 1.19 eV), and to another sort of outcome in 3. On bare oxides alone, it found a lower one in 4 of 7. "], "members": [{"member": "α-AlF₃(01-12) at its fivefold site", "note": "F* + In(CH₃)₃ → CH₃* + InF(CH₃)₂.", "r²SCAN+rVV10": 1.51, "HSE06-D3(BJ)": 1.54, "rev-vdW-DF2": 1.39, "RPBE": 1.5, "ωB97M-V": 1.53}, {"member": "α-AlF₃(01-12) at its sixfold site", "note": "F* + In(CH₃)₃ → CH₃* + InF(CH₃)₂. Its own record lists a doubt.", "r²SCAN+rVV10": 0.79, "HSE06-D3(BJ)": 0.79, "rev-vdW-DF2": 0.67, "RPBE": 0.72, "ωB97M-V": 0.81}, {"member": "α-AlF₃(01-12) with one added AlF₃ unit", "note": "F* + In(CH₃)₃ → CH₃* + InF(CH₃)₂. Its own record lists a doubt.", "r²SCAN+rVV10": 0.48, "HSE06-D3(BJ)": 0.49, "rev-vdW-DF2": 0.39, "RPBE": 0.37, "ωB97M-V": 0.51}], "agreement": {"margin": 0.03, "all methods but RPBE": {"on_each_member's_sign": {"agree": 3, "disagree": 0}, "on_each_pair's_order": {"agree": 3, "disagree": 0}}, "all methods": {"on_each_member's_sign": {"agree": 3, "disagree": 0}, "on_each_pair's_order": {"agree": 3, "disagree": 0}}, "HSE06-D3(BJ) against r²SCAN+rVV10": {"on_each_member's_sign": {"agree": 3, "disagree": 0}, "on_each_pair's_order": {"agree": 3, "disagree": 0}, "mean_difference": 0.0133, "mean_absolute_difference_as_percent_of_the_mean_size": 1.4, "mean_absolute_difference_in_changes_between_members_as_percent_of_their_mean_size": 2.9}, "rev-vdW-DF2 against r²SCAN+rVV10": {"on_each_member's_sign": {"agree": 3, "disagree": 0}, "on_each_pair's_order": {"agree": 3, "disagree": 0}, "mean_difference": -0.11, "mean_absolute_difference_as_percent_of_the_mean_size": 11.9, "mean_absolute_difference_in_changes_between_members_as_percent_of_their_mean_size": 2.9}, "ωB97M-V against r²SCAN+rVV10": {"on_each_member's_sign": {"agree": 3, "disagree": 0}, "on_each_pair's_order": {"agree": 3, "disagree": 0}, "mean_difference": 0.0233, "mean_absolute_difference_as_percent_of_the_mean_size": 2.5, "mean_absolute_difference_in_changes_between_members_as_percent_of_their_mean_size": 1.0}, "RPBE against r²SCAN+rVV10": {"on_each_member's_sign": {"agree": 3, "disagree": 0}, "on_each_pair's_order": {"agree": 3, "disagree": 0}, "mean_difference": -0.0633, "mean_absolute_difference_as_percent_of_the_mean_size": 6.8, "mean_absolute_difference_in_changes_between_members_as_percent_of_their_mean_size": 9.7}}}]}